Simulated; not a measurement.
{"fragment": "SiCl2CH3", "formula": "SiCH3Cl2", "face": "NbSi₂(10-12)", "about": "Part of a network of reactions for the thermal atomic layer deposition of NbSi2 on itself. The slab was cut from the crystal at rev-vdW-DF2's lattice (a = 4.810, c = 6.607 Å), and is 7.6 Å thick, with its lowest 52% of atoms held and Si outermost. In rev-vdW-DF2 it had the lowest surface energy, by only 1 to 3%, of 24 endings of 6 low-index faces that aren't polar, each in its smallest cell, at chemical potentials midway between those of the film's equilibria with its two neighbouring solids. In rev-vdW-DF2's tests of this slab with Cl, CO and an adatom, a finer k-mesh than the energies' moved an energy of adsorption by up to 0.006 eV (0.5%), a wider cell (where the site was the same) by 0.01 eV (1.0%), and more held layers by 0.03 eV (2.5%), where the percentages are of those energies' mean size.", "method": "Plane-wave PAW DFT. rev-vdW-DF2 made the structures and vibrations, from starts that learned potentials proposed, and r²SCAN+rVV10, optB88-vdW and RPBE are single points on those structures. optB88-vdW is close kin to rev-vdW-DF2, so their agreement shows little, and RPBE has no dispersion, so it binds large fragments too weakly. A star marks what is adsorbed. Each fragment is alone in its cell on a clean face, where a film that grows is crowded and rough. Energies are electronic, with no zero-point energy unless they say so. The slab is Nb27Si60, with its lowest 45 atoms held, in a cell of 1.53 nm² by 25 Å, with a dipole correction. Its k-mesh is 2×2 shifted for structures and 3×3 shifted for energies, which are extrapolated from a Gaussian smearing of 0.2 eV. Each energy had a search for lower electronic states. rev-vdW-DF2's also tested for a magnet, and the other methods have spin only where it found one. Free molecules and solids were relaxed in rev-vdW-DF2 too, in cells and meshes of their own, and each method has one cutoff for them and the slab. Atoms count as bonded within 1.22 times the sum of their covalent radii plus 0.1 Å, and hollows of different stacking aren't told apart. Wavenumbers are with the slab held still, so by the reduced mass the stretch of a bond to one of its atoms is too low, by up to about half where that atom is much the lighter.", "search": "The learned potential PET-MAD relaxed 112 starts, which were made by docking it at random sites. It then tried 64 changes to the lowest. Another learned potential relaxed 144 more starts. DFT relaxed 5 of the proposed structures.", "known_errors": ["Against 9 binding energies of H, O and small molecules on Ru, Rh and Ir, derived from measurements, the mean absolute error was 0.33 eV (29% of the mean size) in rev-vdW-DF2, 0.49 (43%) in r²SCAN+rVV10, 0.33 (29%) in optB88-vdW and 0.29 (25%) in RPBE. In rev-vdW-DF2, all of them were too strong. RPBE's error is mostly that of NH₃ and two alkanes, which it binds too weakly or not at all. In rev-vdW-DF2, 7 differences between them of over 0.2 eV (0.61 on average) were 25% off, and 100% had the right sign. So rev-vdW-DF2 missed our pass mark (0.2 eV and 25%, with differences under 50% off and 85% right in sign). Trends between faces are barely tested. No measured case had a halogen, a precursor or a large ligand, or was on Mo or a compound.", "A random 75 early fragments were searched again, about three times as hard and from another seed. In rev-vdW-DF2 that found a state over 0.1 eV lower (3% of a mean formation energy) in 6 of them, by at most 0.8 eV. The larger ones among them had had about 50 to 65 starts on PET-MAD, where later ones have 112."], "first_starts_that_became_something_else_on_PET-MAD": {"SiClCH3* + Cl*": 11, "SiCH3* + 2 Cl*": 2}, "formation_energy_eV": {"reaction": "CH4(g) + SiH4(g) + 2 HCl(g) → SiCl2CH3* + 3.5 H2(g)", "rev-vdW-DF2": -2.28, "r²SCAN+rVV10": -2.37, "optB88-vdW": -2.37, "RPBE": -1.11, "range": "1.26 eV, 62% of their mean size (0.09 eV without RPBE)", "signs": "agree"}, "in_rev-vdW-DF2": {"bonded": "Si to 1 Si; Cl to 1 Nb", "bonds_to_the_slab_Å": {"Si5–Si(s)": [2.34], "Cl6–Nb(s)": [3.08]}, "own_bonds_Å": {"C1–H2": 1.1, "C1–H3": 1.1, "C1–H4": 1.1, "C1–Si5": 1.86, "Si5–Cl6": 2.13, "Si5–Cl7": 2.08}, "bader_charge_e": -0.23, "bader_charges_e": {"C1": -0.74, "H2": 0.04, "H3": 0.04, "H4": 0.04, "Si5": 1.89, "Cl6": -0.75, "Cl7": -0.74}, "work_function_eV": {"clean": 4.98, "with_it": 4.78}, "d_band_centre_of_the_bonded_atoms_when_clean_eV": 0.61, "largest_move_of_a_slab_atom_Å": 0.13, "wavenumbers_cm-1": "33 46 59 84 104 139 167 172 191 290 432 491 699 765 777 1228 1387 1393 2940 3023 3028", "poses_and_their_eV_above_it_on_the_structures_mesh": [["Si to 1 Si; Cl to 1 Nb", 0.0], ["Si to 1 Nb; Cl to 1 Nb", 0.02], ["Si to 1 Si; Cl to 1 Nb", 0.03], ["Si to 1 Nb and 1 Si; Cl to 1 Nb; Cl to 1 Si", 0.08], ["Si to 1 Nb; Cl to 1 Nb", 0.15]], "structure_Å": "C1 0.00 0.00 3.00; H2 0.73 -0.73 2.64; H3 0.48 0.99 3.05; H4 -0.34 -0.29 4.01; Si5 -1.46 0.09 1.85; Cl6 -2.41 -1.82 1.89; Cl7 -2.84 1.39 2.71; Si(s) -1.02 0.60 -0.39; Nb(s) -1.93 -1.98 -1.14"}, "run_times": ["a search for a fragment's poses with the learned potential PET-MAD (94 atoms): 737 s on 16 vCPUs (Intel Xeon).", "relaxations with a learned potential, and not DFT (94 atoms): 18 s on one shared H100.", "rev-vdW-DF2 relaxation of a slab, 6 runs (87 to 94 atoms): 33 to 206 s each on 16 vCPUs (AMD EPYC, Intel Xeon).", "rev-vdW-DF2 single point on a slab, with a search for lower electronic states, 4 runs (87 to 94 atoms): 16 to 817 s each on 16 vCPUs (AMD EPYC, Intel Xeon).", "r²SCAN+rVV10 single point on a slab, with a search for lower electronic states, 2 runs (87 to 94 atoms): 89 to 310 s each on 16 vCPUs (AMD EPYC, Intel Xeon).", "optB88-vdW single point on a slab, with a search for lower electronic states, 2 runs (87 to 94 atoms): 48 to 107 s each on 16 vCPUs (AMD EPYC, Intel Xeon).", "RPBE single point on a slab, with a search for lower electronic states, 2 runs (87 to 94 atoms): 24 to 62 s each on 16 vCPUs (AMD EPYC).", "rev-vdW-DF2 force constants of an adsorbate by finite differences in the DFT code, 2 runs (94 atoms): 238 to 413 s each on 16 vCPUs (AMD EPYC)."]}